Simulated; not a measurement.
{"formula": "Sb4Se3S3", "space_group": "P2_1/m", "property": "vacancy", "of": {"defect": "Sb vacancy", "site": ["Sb", "2e", 0.6762, 0.25, 0.5312], "charge": 0}, "method": {"name": "r²SCAN+rVV10 supercell, relaxed in a fixed cell", "program": "dft", "known_error": "In 25 pure metals the vacancy's energy was 0.3 eV from the measured one on average and up to 1.1 eV off, and five vacancies other than O's in compounds with a gap were 0.2 to 1.1 eV too low; no alloy or metallic compound was checked, and of magnetic compounds only two oxides, whose O vacancies were 0.3 and 0.9 eV too high."}, "notes": ["It is in a supercell of 60 atoms that repeats every 11.4 Å.", "In the compound the chemical potential of Sb is at most its element's, and wherever it is lower, the vacancy costs less by as much.", "Only the neutral defect was calculated, though in a crystal with a gap a charged one may cost less.", "An element's sites are numbered in the order in which the structure lists them.", "The values leave out spin–orbit coupling.", "The remaining notes are on the crystal's structure and ground state.", "Without spin–orbit coupling, a narrow gap in r²SCAN+rVV10 of a compound of Sb, Te, Hg or Tl can be too wide as well as too narrow."], "values": {"formation_energy_with_its_atom_put_in_its_element_eV": 2.23, "the_same_with_no_atom_moved_eV": 3.38, "element_as": "rhombohedral Sb (space group R-3m)", "change_of_net_moment_muB": 1.0}, "structure": {"cell": {"a": 11.366, "b": 3.913, "c": 11.876, "beta": 91}, "sites": [["Sb", "2e", 0.0246, 0.25, 0.3555], ["Sb", "2e", 0.4655, 0.25, 0.858], ["Sb", "2e", 0.6762, 0.25, 0.5312], ["Sb", "2e", 0.8296, 0.25, 0.0269], ["Se", "2e", 0.443, 0.25, 0.3698], ["Se", "2e", 0.697, 0.25, 0.2094], ["Se", "2e", 0.817, 0.25, 0.7128], ["S", "2e", 0.0586, 0.25, 0.8836], ["S", "2e", 0.1237, 0.25, 0.5415], ["S", "2e", 0.3784, 0.25, 0.0462]], "relaxed_in": "r²SCAN+rVV10", "starting_structure": "an ordered model of a disordered alloy, made by putting other elements into a structure from the Materials Project or the Crystallography Open Database and relaxing it with the learned potential PET-OMat"}, "ground_state": {"method": "r²SCAN+rVV10", "program": "dft", "energy_above_hull_meV_per_atom": 1, "magnetic_order": "none"}, "notes_on_the_results": {"notes": ["Of the sites that DFT relaxed, the cheapest is Sb3.", "Relaxing moves the nearest atoms: 3 Se by between 0.65 Å inwards and 0.22 Å outwards; 2 S by 0.03 Å outwards on average. The distances that shorten by 0.4 Å or more, to under 3.6 Å, are 1 Se–Se from 3.66 to 2.30 Å and 1 Sb–Se from 3.24 to 2.76 Å.", "The crystal's gap in r²SCAN+rVV10 is 1.17 eV, and the vacancy leaves 1.0 empty states about 0.2 eV above the valence band.", "A learned potential (PET-OMat) gave DFT its first guesses. It also pushed the atoms around this vacancy to look for other minima, and found four low ones. One of those led DFT to the form that counts. Such a search can miss a still lower one. 12 further starting structures for DFT, on three of the sites, had a new bond between two of the vacancy's anions. Those gave no clearly lower form. Also relaxed: Sb4 from a pushed guess, 0.08 eV higher (its largest move is Se's 0.96 Å and its shortest new contact is S–Se at 2.14 Å); Sb2 from a pushed guess, 0.16 eV higher (its largest move is Se's 1.73 Å and its shortest new contact is S–Se at 2.19 Å); Sb1 from a pushed guess, 0.18 eV higher (its largest move is Se's 1.70 Å and its shortest new contact is S–Se at 2.19 Å); Sb4 from another pushed guess, 0.24 eV higher; Sb3 from a starting structure with bonded anions, 0.31 eV higher; Sb2 from another pushed guess, 0.38 eV higher; Sb3 from another pushed guess, 0.38 eV higher; Sb3 from another pushed guess, 0.44 eV higher; Sb1 from another pushed guess, 0.44 eV higher; Sb2 from another pushed guess, 0.48 eV higher; Sb4 from another pushed guess, 0.48 eV higher; Sb1 from another pushed guess, 0.48 eV higher; and 8 more."]}, "run_times": {"this_property": ["The learned potential PET-OMat, relaxations of a supercell with a vacancy (59 atoms, 4 defect positions): 90 s on 16 vCPUs (Intel Xeon).", "r²SCAN+rVV10 relaxation in a fixed cell, 50 runs (4 k-points): from 35 s (60 atoms, 7 steps) to 2.8 min (59 atoms, spin-polarised, 12 steps) on 16 vCPUs, summing to 64 min.", "r²SCAN+rVV10 single point, 80 runs (59 atoms, spin-polarised): from 27 s (4 k-points) to 2.3 min (12 k-points) on 16 vCPUs, summing to 65 min.", "r²SCAN+rVV10 single point (20 atoms, 36 k-points): 20 s on 4 vCPUs (Intel Xeon 6975P-C).", "Together these used 35 vCPU-hours.", "Its runs, timed or not, include those on the perfect crystal, but not any shared ones behind its element's energy."]}}